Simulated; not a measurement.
{"formula": "C20H20N2O8Zn", "space_group": "P-1", "property": "effective masses", "method": {"name": "r²SCAN+rVV10 without spin–orbit coupling or phonons, as the bare bands' conductivity masses, averaged over each edge's carriers at 300 K", "program": "The DFT code and BoltzTraP2 26.3.1"}, "notes": ["A carrier's mass is the harmonic mean over directions.", "The distance to the next band is the least at one k-point, among the states within 0.1 eV of the edge.", "A density-of-states mass gives the effective density of states at 300 K, and can lie under the conductivity mass where a band isn't parabolic.", "Values are capped at 50 mₑ. A heavier mass is only rough, and the interpolation's noise can make it far too light.", "Coordinates of k are in the reciprocal axes of the conventional cell.", "The remaining notes are on the crystal's structure and ground state.", "The gap in r²SCAN+rVV10 is typically 20 to 30% too narrow, by our tests."], "caution": "Some of these results are doubtful; see the notes after them.", "structure": {"cell": {"a": 5.623, "b": 7.922, "c": 10.612, "alpha": 105.76, "beta": 96.27, "gamma": 98.45}, "sites": [["N", "2i", 0.005, 0.1944, 0.1866], ["H", "2i", 0.1303, 0.7739, 0.3885], ["H", "2i", 0.1307, 0.9894, 0.6054], ["H", "2i", 0.2386, 0.5581, 0.2487], ["H", "2i", 0.2593, 0.2405, 0.9448], ["H", "2i", 0.3155, 0.7335, 0.8766], ["H", "2i", 0.3278, 0.5157, 0.6663], ["H", "2i", 0.3262, 0.1432, 0.2683], ["H", "2i", 0.3392, 0.3507, 0.4887], ["H", "2i", 0.3859, 0.5432, 0.108], ["H", "2i", 0.4581, 0.1165, 0.9326], ["Zn", "1a", 0, 0, 0], ["C", "2i", 0.0022, 0.4372, 0.4346], ["C", "2i", 0.1298, 0.719, 0.1264], ["C", "2i", 0.1729, 0.7109, 0.7933], ["C", "2i", 0.1801, 0.5894, 0.6729], ["C", "2i", 0.1844, 0.2214, 0.2879], ["C", "2i", 0.1896, 0.3393, 0.4117], ["C", "2i", 0.2938, 0.8709, 0.4366], ["C", "2i", 0.2924, 0.9926, 0.5586], ["C", "2i", 0.3217, 0.635, 0.1884], ["C", "2i", 0.4961, 0.1227, 0.6223], ["O", "2i", 0.0853, 0.3597, 0.8943], ["O", "2i", 0.2086, 0.8619, 0.099], ["O", "2i", 0.3325, 0.155, 0.9846], ["O", "2i", 0.4692, 0.2398, 0.7384]], "relaxed_in": "r²SCAN+rVV10", "starting_structure": "a measured one from the Crystallography Open Database"}, "values": {"electron_mass_mₑ": 4.8, "electron_masses_by_direction_mₑ": {"along a": 1.8, "at 12° from [011]": 20, "at 15° from [01−1]": "over 50"}, "electron_mass_within_layers_mₑ": 6.7, "electron_density_of_states_mass_mₑ": 6.7, "effective_density_of_conduction_states_at_300_K_per_cm3": 4.4e+20, "conduction_bottom_at": "zone-boundary point k = (0.5, −0.5, 0.5)", "distance_to_the_next_conduction_band_eV": 1.13, "hole_mass_mₑ": 37, "hole_masses_by_direction_mₑ": {"at 26° from the normal to the ac plane": 21, "at 12° from [01−1]": 44, "at 19° from a": "over 50"}, "hole_mass_within_layers_mₑ": 38, "hole_density_of_states_mass_mₑ": 12, "effective_density_of_valence_states_at_300_K_per_cm3": 1e+21, "valence_top_at": "zone-boundary point k = (0.5, −0.5, 0)", "distance_to_the_next_valence_band_eV": 0.82}, "ground_state": {"method": "r²SCAN+rVV10", "program": "dft", "energy_above_hull_meV_per_atom": 190, "magnetic_order": "none"}, "notes_on_the_results": {"notes": ["Electrons, whose edge lies at the zone-boundary point k = (0.5, −0.5, 0.5): 1.76 mₑ along a, 19.5 at 12° from [011] and 270 at 15° from [01−1], with a harmonic mean of 4.81. Within the layers the mass runs from 3.99 mₑ at 5° from [1−10] to 21.3 at 9° from the normal to the ab plane, with a harmonic mean of 6.72. Their density-of-states mass, with all bands and valleys, is 6.74 mₑ. At the edge's own wavevector, the next band lies 1.38 eV higher. Among the states within 0.1 eV of the edge, that vertical distance falls to about 1.13 eV.", "Holes, whose edge lies at the zone-boundary point k = (0.5, −0.5, 0): 21.4 mₑ at 26° from the normal to the ac plane, 44.0 at 12° from [01−1] and 91 at 19° from a, with a harmonic mean of 37.3. Within the layers the mass runs from 29.1 mₑ at 20° from the normal to the ab plane to 53 at 18° from [1−10], with a harmonic mean of 37.5, or 36.8 with the heavier counted as 50. Their density-of-states mass, with all bands and valleys, is 11.9 mₑ. At the edge's own wavevector, the next band lies 0.89 eV lower. Among the states within 0.1 eV of the edge, that vertical distance falls to about 0.82 eV."], "on_the_method": {"known_error": "We have no test on bands as narrow as its electrons' and holes', whose masses depend strongly on the functional, and whose real carriers often hop as small polarons."}}, "run_times": {"this_property": ["r²SCAN+rVV10 single point with band energies, 4 runs (51 atoms, 24 k-points): from 15 s (bands at 71 k-points) to 48 s (bands at 320 k-points) on 16 vCPUs (AMD EPYC), summing to 2.2 min.", "BoltzTraP2, band interpolation and Boltzmann transport (51 atoms, 2 bands, 282 irreducible k-points): 3 s on 4 vCPUs (AMD EPYC).", "Together these used 36 vCPU-minutes."]}}